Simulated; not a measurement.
{"formula": "In5AlCl8", "space_group": "F-43m", "property": "effective masses", "method": {"name": "r²SCAN+rVV10 without spin–orbit coupling or phonons, as the bare bands' conductivity masses, averaged over each edge's carriers at 300 K", "program": "The DFT code and BoltzTraP2 26.3.1", "known_error": "We have no test on bands as narrow as its holes', whose masses depend strongly on the functional, and whose real carriers often hop as small polarons, while in our tests the electrons' masses of 12 semiconductors were 8% off HSE06's."}, "notes": ["The distance to the next band is the least at one k-point, among the states within 0.1 eV of the edge.", "Spin–orbit coupling on its heavy atoms can change the masses markedly.", "The remaining notes are on the crystal's structure and ground state.", "The gap of a halide in r²SCAN+rVV10 is typically 25 to 35% too narrow, by our tests."], "values": {"electron_mass_mₑ": 1.5, "electron_density_of_states_mass_mₑ": 3.2, "effective_density_of_conduction_states_at_300_K_per_cm3": 1.4e+20, "conduction_bottom_at": "Γ", "distance_to_the_next_conduction_band_eV": 0.0, "hole_mass_mₑ": 3.4, "hole_density_of_states_mass_mₑ": 7.8, "effective_density_of_valence_states_at_300_K_per_cm3": 5.4e+20, "valence_top_at": "W", "distance_to_the_next_valence_band_eV": 0.0}, "structure": {"cell": {"a": 12.384}, "sites": [["In", "4a", 0, 0, 0], ["In", "16e", 0.6233, 0.6233, 0.6233], ["Al", "4c", 0.25, 0.25, 0.25], ["Cl", "16e", 0.3497, 0.3497, 0.3497], ["Cl", "16e", 0.8576, 0.8576, 0.8576]], "relaxed_in": "r²SCAN+rVV10", "starting_structure": "a calculated one from the Alexandria database"}, "ground_state": {"method": "r²SCAN+rVV10", "program": "dft", "energy_above_hull_meV_per_atom": 65, "magnetic_order": "none"}, "notes_on_the_results": {"notes": ["Three bands meet at the conduction bottom, to within 5 meV."]}, "run_times": {"this_property": ["r²SCAN+rVV10 single point with band energies (14 atoms, 3×3×3 k-mesh, bands at 10 k-points): 25 s on 4 vCPUs (Intel Xeon).", "r²SCAN+rVV10 single point with band energies, 4 runs (14 atoms, 3×3×3 k-mesh): from 12 s (bands at 77 k-points) to 65 s (bands at 320 k-points) on 16 vCPUs, summing to 2.7 min.", "BoltzTraP2, band interpolation and Boltzmann transport (14 atoms, 7 bands, 148 irreducible k-points): 3 s on 4 vCPUs (AMD EPYC).", "Together these used 46 vCPU-minutes."]}}